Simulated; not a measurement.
{"material": "amorphous SiO₂/largely crystalline HfO₂ with an oxide layer of 50% Mg and 50% Po, at 10.9×10¹⁴ cations/cm²", "family": "thinner and thicker dipole layers between amorphous silica and largely crystalline hafnia", "design": {"dopant": "Mg", "codopant": "Po", "share": 50, "cations": 12}, "added_cations_1e14_per_cm2": {"Mg": 5.44, "Po": 5.44}, "method": "Learned potentials made this structure. NEP89 quenched the two films, and PET-MAD relaxed them, and then, with every mass set to 25 u, melted the middle of the stack at 5000 K, held it at 3200 K for 4.5 ps, cooled it to 1400 K in 9 ps and then to 100 K, and relaxed it. r²SCAN at 500 eV (PAW, Γ point, dipole correction) then relaxed it for up to 12 steps, towards 0.12 eV/Å. Atoms tagged 0 stayed where the potentials put them, and those tagged 2 moved as one body. The undoped stacks' and crystalline oxides' values were calculated beforehand in the DFT code, with the same PAW files. A threshold shift is the vacuum step of a blank, which is the same stack with a layer of HfO₂, less this stack's. The blank's layer has as many cations as this one. What HSE06 adds to the blank is taken from a blank with eight. No cell was tested for whether bonds still join the silica to the hafnia.", "check_against_measurements": "At this dose the method failed its check. With La, Al and Y, mean shifts from the blank were 0.37 V off, where predicting no shift gives 0.29, though the three came out in the measured order. From the stack with no layer, which wasn't the check's zero, they were 0.20 V off. The measured values were interpolated or scaled from other doses, and the other elements and quantities are unchecked at this one. Measured with Mg alone, in other stacks: −0.2 V (Ritzenthaler et al., ICICDT 2015) and −0.5 V (Sato et al., VLSI Symposium 2008), both at unknown doses. No measured shift was compared for Po.", "limits": "There is no silicon channel, gate metal or fixed charge, and the layer was put at the interface by hand. The potentials have no explicit long-range electrostatics. PET-MAD's energies favour large dipoles more than r²SCAN's do, so it probably exaggerates differences between layers. The slab's free faces can set its gap. The melt's height is fixed by an assumed volume for each oxide, which the added thickness mostly repeats.", "note": "This is one small glass. Its step scatters from glass to glass by 0.6 to 1.2 V, depending on the layer, so only the mean of many is a prediction. A state's shares are as the DFT code divides it among the atoms, and another division would give other shares.", "zero_of_the_shifts": "The blank only adds HfO₂ to HfO₂, which should shift nothing, yet its vacuum step lies 0.41 ± 0.05 V from that of the stack with no layer, for an unknown cause. So the zero of these shifts is unsure by about that much, and those from the blank were mostly more negative than the measured ones.", "threshold_shift_of_all_cells_V": {"mean": -0.661, "standard_error": 0.072, "cells": 127, "mean_from_the_stack_with_no_layer": -0.252}, "r2SCAN": {"vacuum_step_hafnia_less_silica_eV": -0.208, "slab_gap_eV": 2.215, "highest_filled_state_shares": {"Si": 0.0, "O": 0.95, "Hf": 0.05, "Mg": 0.0, "Po": 0.0}, "lowest_empty_state_shares": {"Si": 0.05, "O": 0.45, "Hf": 0.0, "Mg": 0.0, "Po": 0.5}, "threshold_shift_V": -1.415, "largest_force_left_eV_per_angstrom": 0.094, "dopants": {"Mg": {"effective_coordination_number": 4.66, "oxygen_bond_angstrom": 2.038, "share_of_its_oxygens_on_Si": 0.41, "share_of_its_oxygens_on_Hf": 0.63}, "Po": {"effective_coordination_number": 3.67, "oxygen_bond_angstrom": 2.09, "share_of_its_oxygens_on_Si": 0.36, "share_of_its_oxygens_on_Hf": 0.55}}, "Si_O_Si_bridges": 40, "oxygens_on_one_Si": 16, "O_O_bonds": 0}, "structure_from_the_learned_potentials": {"cell_angstrom": [10.5, 10.5, 30.0], "elements": "Si Si O O O O Si Si O Si Si Si O O Si O O O O O Si Si Si O Si Si O O Si Si O Si O O O O O Si Si O O O O O O O O O O O Si O Si O O O Si O O O Si O O O O O O O O Si Si O O O O O Hf Hf Hf O O O Hf O O O O O Hf O Hf O Hf O O O O Hf O O Hf O Hf Hf Hf O O Hf Hf O Hf O O O O O Hf O O O O O Hf Hf Hf O Hf O Hf O O O O O O Hf O O O O O Hf O Hf O Mg O O O O O O O O O O O Mg O Po Po Po O Po O Po Mg O O Po Mg Mg Mg O", "tags": "111011101000100000101010100111110001000011100110010010100101111001100101112111111212122221212121122212221112112222121112212121122211112222221121111111111111111111111111111111", "positions_angstrom": [[1.702, 2.867, 12.571], [8.229, 0.998, 9.27], [1.87, 5.679, 9.664], [2.651, 1.291, 7.293], [3.953, 8.956, 13.532], [2.408, 1.728, 13.46], [3.687, 7.805, 12.368], [8.625, 1.405, 6.184], [7.537, 6.902, 12.776], [2.862, 2.906, 7.224], [1.826, 6.92, 8.577], [10.411, 3.842, 6.134], [2.208, 7.25, 12.597], [6.499, 3.457, 7.457], [7.624, 4.631, 7.501], [4.256, 3.054, 6.302], [7.015, 5.874, 6.677], [8.949, 10.359, 5.761], [4.912, 6.699, 12.319], [7.37, 8.236, 5.636], [9.269, 3.364, 12.664], [3.783, 0.12, 7.331], [2.733, 4.346, 10.02], [3.461, 9.398, 6.3], [8.378, 7.829, 11.725], [7.291, 8.768, 8.842], [8.755, 1.414, 7.827], [9.608, 4.754, 13.492], [9.713, 5.474, 14.967], [7.676, 3.952, 10.342], [2.129, 6.058, 17.28], [5.108, 5.174, 11.847], [2.096, 7.242, 5.43], [6.136, 8.044, 7.952], [7.091, 1.838, 5.698], [3.549, 6.017, 14.851], [9.135, 4.276, 7.047], [0.604, 6.722, 5.918], [6.324, 7.329, 6.488], [3.176, 3.6, 8.682], [8.031, 2.5, 13.213], [0.131, 2.514, 12.632], [7.49, 2.33, 9.964], [7.843, 4.937, 9.065], [9.776, 2.42, 5.552], [7.568, 7.989, 10.258], [1.323, 8.29, 9.311], [1.421, 3.504, 6.717], [3.222, 7.095, 7.753], [9.053, 3.975, 11.176], [3.409, 7.758, 6.275], [8.639, 8.682, 7.883], [7.248, 6.551, 14.358], [4.869, 7.239, 5.766], [3.79, 8.4, 10.856], [10.0, 7.893, 5.653], [8.78, 8.806, 6.234], [2.135, 10.492, 10.892], [7.026, 10.352, 9.09], [4.717, 4.346, 13.217], [3.429, 4.517, 14.242], [8.737, 6.784, 15.064], [2.032, 3.263, 11.017], [5.224, 0.85, 7.106], [3.758, 9.966, 8.792], [2.059, 4.33, 13.308], [4.091, 4.864, 10.672], [0.204, 5.249, 5.297], [0.657, 6.54, 7.535], [3.617, 9.938, 10.397], [5.748, 2.313, 6.585], [9.515, 0.47, 10.098], [3.58, 3.351, 15.296], [7.088, 8.31, 18.89], [8.049, 2.66, 24.697], [6.164, 7.493, 15.031], [5.203, 4.618, 20.39], [2.265, 2.564, 19.234], [5.683, 7.88, 20.322], [4.187, 6.5, 19.834], [1.19, 2.561, 21.06], [2.799, 6.164, 24.691], [0.074, 8.136, 20.578], [10.491, 2.663, 24.64], [9.181, 9.135, 17.237], [8.051, 6.158, 24.692], [2.793, 9.664, 24.695], [10.445, 7.915, 22.683], [9.196, 7.912, 24.27], [3.706, 8.604, 16.887], [6.609, 9.66, 23.17], [4.202, 0.575, 15.33], [9.197, 0.909, 24.272], [3.307, 4.179, 19.86], [7.722, 4.406, 22.881], [6.361, 10.102, 16.655], [1.182, 9.784, 21.079], [3.943, 0.911, 24.27], [5.195, 0.91, 22.686], [7.724, 0.907, 22.884], [5.44, 1.286, 16.988], [5.196, 7.909, 22.683], [3.943, 7.912, 24.267], [3.945, 4.412, 24.272], [10.284, 0.925, 20.603], [6.418, 1.076, 18.869], [1.548, 7.928, 19.068], [1.36, 6.164, 23.164], [2.416, 1.753, 15.798], [6.069, 2.693, 21.025], [6.609, 6.158, 23.169], [7.723, 7.911, 22.882], [5.195, 4.41, 22.687], [10.446, 0.911, 22.684], [5.484, 1.826, 13.12], [10.492, 6.164, 24.637], [5.29, 9.225, 15.198], [5.99, 3.934, 18.685], [3.434, 1.263, 20.197], [2.473, 7.915, 22.876], [2.474, 0.914, 22.879], [6.366, 9.657, 21.113], [6.608, 2.657, 23.17], [10.293, 2.938, 17.446], [1.357, 9.664, 23.165], [8.546, 3.646, 18.289], [5.248, 0.788, 20.58], [10.487, 9.664, 24.64], [1.36, 2.663, 23.167], [2.798, 2.664, 24.696], [0.321, 2.01, 15.596], [4.399, 9.369, 19.584], [1.83, 3.082, 17.221], [8.721, 9.338, 12.198], [5.234, 9.66, 24.638], [9.196, 4.408, 24.268], [5.24, 2.66, 24.644], [5.242, 6.164, 24.643], [8.044, 9.66, 24.703], [2.474, 4.413, 22.881], [9.32, 9.74, 20.0], [2.184, 5.858, 19.314], [10.446, 4.409, 22.682], [7.204, 4.302, 16.985], [9.394, 4.486, 16.185], [0.682, 6.138, 12.642], [6.472, 6.111, 21.005], [0.576, 1.444, 18.792], [1.368, 10.251, 16.274], [8.971, 1.225, 17.223], [6.518, 4.532, 11.348], [3.505, 1.355, 17.639], [6.344, 2.731, 16.028], [0.747, 4.299, 19.052], [9.011, 2.426, 20.643], [1.181, 6.277, 21.02], [4.696, 0.279, 11.284], [3.93, 0.581, 13.193], [6.527, 9.958, 13.801], [2.222, 7.275, 15.734], [8.521, 7.194, 17.928], [9.864, 0.057, 15.809], [6.976, 4.995, 14.765], [0.324, 9.364, 10.818], [9.878, 7.18, 11.502], [2.71, 9.615, 18.448], [7.879, 10.168, 18.421], [6.816, 6.149, 17.433], [9.277, 6.793, 19.798], [6.791, 0.637, 12.219], [7.436, 2.699, 19.574], [6.318, 3.268, 14.083], [10.241, 4.044, 20.736], [0.674, 6.11, 14.77]]}, "structure_after_r2SCAN": {"cell_angstrom": [10.5, 10.5, 30.0], "elements": "Si Si O O O O Si Si O Si Si Si O O Si O O O O O Si Si Si O Si Si O O Si Si O Si O O O O O Si Si O O O O O O O O O O O Si O Si O O O Si O O O Si O O O O O O O O Si Si O O O O O Hf Hf Hf O O O Hf O O O O O Hf O Hf O Hf O O O O Hf O O Hf O Hf Hf Hf O O Hf Hf O Hf O O O O O Hf O O O O O Hf Hf Hf O Hf O Hf O O O O O O Hf O O O O O Hf O Hf O Mg O O O O O O O O O O O Mg O Po Po Po O Po O Po Mg O O Po Mg Mg Mg O", "tags": "111011101000100000101010100111110001000011100110010010100101111001100101112111111212122221212121122212221112112222121112212121122211112222221121111111111111111111111111111111", "positions_angstrom": [[1.766, 2.949, 12.574], [8.264, 0.966, 9.268], [1.886, 5.695, 9.67], [2.651, 1.291, 7.293], [3.995, 9.004, 13.504], [2.484, 1.806, 13.434], [3.742, 7.867, 12.331], [8.625, 1.405, 6.184], [7.564, 6.936, 12.696], [2.862, 2.906, 7.224], [1.826, 6.92, 8.577], [10.411, 3.842, 6.134], [2.219, 7.388, 12.478], [6.499, 3.457, 7.457], [7.624, 4.631, 7.501], [4.256, 3.054, 6.302], [7.015, 5.874, 6.677], [8.949, 10.359, 5.761], [4.946, 6.742, 12.281], [7.37, 8.236, 5.636], [9.344, 3.446, 12.645], [3.783, 0.12, 7.331], [2.791, 4.386, 10.008], [3.461, 9.398, 6.3], [8.425, 7.87, 11.686], [7.291, 8.768, 8.842], [8.755, 1.414, 7.827], [9.712, 4.855, 13.424], [9.786, 5.629, 14.881], [7.723, 3.951, 10.341], [2.218, 6.204, 17.179], [5.158, 5.225, 11.797], [2.096, 7.242, 5.43], [6.136, 8.044, 7.952], [7.091, 1.838, 5.698], [3.598, 6.145, 14.764], [9.135, 4.276, 7.047], [0.604, 6.722, 5.918], [6.324, 7.329, 6.488], [3.176, 3.6, 8.682], [8.118, 2.577, 13.192], [0.2, 2.586, 12.596], [7.569, 2.319, 9.981], [7.843, 4.937, 9.065], [9.776, 2.42, 5.552], [7.586, 8.003, 10.245], [1.318, 8.302, 9.293], [1.421, 3.504, 6.717], [3.222, 7.095, 7.753], [9.113, 4.022, 11.142], [3.409, 7.758, 6.275], [8.639, 8.682, 7.883], [7.291, 6.637, 14.29], [4.869, 7.239, 5.766], [3.903, 8.443, 10.82], [10.0, 7.893, 5.653], [8.78, 8.806, 6.234], [2.197, 10.486, 10.925], [7.026, 10.352, 9.09], [4.745, 4.405, 13.15], [3.497, 4.628, 14.208], [8.786, 6.914, 14.945], [2.127, 3.315, 11.027], [5.224, 0.85, 7.106], [3.758, 9.966, 8.792], [2.1, 4.42, 13.304], [4.168, 4.936, 10.588], [0.204, 5.249, 5.297], [0.657, 6.54, 7.535], [3.675, 9.977, 10.399], [5.748, 2.313, 6.585], [9.56, 0.37, 10.03], [3.693, 3.464, 15.252], [7.209, 8.469, 18.801], [8.195, 2.86, 24.577], [6.189, 7.575, 14.93], [5.328, 4.799, 20.299], [2.391, 2.746, 19.151], [5.786, 8.066, 20.245], [4.294, 6.693, 19.741], [1.312, 2.747, 20.938], [2.945, 6.365, 24.571], [0.209, 8.307, 20.465], [10.637, 2.863, 24.52], [9.285, 9.299, 17.07], [8.197, 6.359, 24.572], [2.938, 9.864, 24.575], [10.591, 8.116, 22.563], [9.342, 8.112, 24.15], [3.779, 8.757, 16.761], [6.755, 9.86, 23.05], [4.297, 0.68, 15.245], [9.342, 1.109, 24.152], [3.443, 4.36, 19.739], [7.868, 4.607, 22.76], [6.46, 10.211, 16.569], [1.336, 9.962, 20.929], [4.089, 1.111, 24.15], [5.341, 1.11, 22.565], [7.87, 1.108, 22.764], [5.546, 1.4, 16.888], [5.342, 8.109, 22.563], [4.089, 8.113, 24.147], [4.091, 4.612, 24.152], [10.412, 1.091, 20.493], [6.518, 1.249, 18.752], [1.639, 8.11, 18.907], [1.505, 6.365, 23.044], [2.495, 1.873, 15.746], [6.192, 2.878, 20.902], [6.755, 6.359, 23.049], [7.869, 8.111, 22.762], [5.341, 4.61, 22.567], [10.592, 1.111, 22.564], [5.551, 1.93, 13.024], [10.638, 6.364, 24.517], [5.324, 9.295, 15.204], [6.102, 4.122, 18.58], [3.542, 1.399, 20.068], [2.619, 8.115, 22.756], [2.62, 1.114, 22.758], [6.496, 9.855, 20.986], [6.754, 2.857, 23.05], [10.412, 3.124, 17.383], [1.502, 9.865, 23.045], [8.669, 3.86, 18.219], [5.37, 0.971, 20.476], [10.633, 9.865, 24.519], [1.506, 2.863, 23.047], [2.944, 2.864, 24.576], [0.423, 2.196, 15.528], [4.516, 9.542, 19.448], [1.963, 3.24, 17.147], [8.791, 9.367, 12.164], [5.38, 9.86, 24.518], [9.342, 4.608, 24.147], [5.386, 2.86, 24.524], [5.388, 6.364, 24.523], [8.19, 9.86, 24.583], [2.62, 4.613, 22.76], [9.451, 9.912, 19.867], [2.321, 6.044, 19.223], [10.592, 4.609, 22.562], [7.301, 4.446, 16.907], [9.492, 4.648, 16.101], [0.755, 6.199, 12.59], [6.597, 6.3, 20.874], [0.722, 1.584, 18.679], [1.438, 10.39, 16.158], [9.054, 1.415, 17.149], [6.564, 4.534, 11.337], [3.603, 1.443, 17.549], [6.478, 2.831, 15.955], [0.86, 4.473, 18.951], [9.129, 2.577, 20.514], [1.342, 6.491, 20.906], [4.777, 0.326, 11.249], [4.017, 0.656, 13.174], [6.566, 10.037, 13.756], [2.305, 7.422, 15.67], [8.642, 7.362, 17.873], [9.945, 0.254, 15.741], [7.042, 5.082, 14.678], [0.394, 9.336, 10.835], [9.937, 7.24, 11.437], [2.814, 9.817, 18.39], [8.004, 10.323, 18.32], [7.0, 6.319, 17.277], [9.408, 6.949, 19.716], [6.828, 0.69, 12.198], [7.554, 2.869, 19.46], [6.385, 3.348, 14.028], [10.332, 4.218, 20.628], [0.726, 6.316, 14.687]]}, "run_times": ["melt and quench of 2 cells with the learned potential PET-MAD, 64 runs (174 atoms): 2,159 to 5,844 s each on 4 vCPUs (AMD EPYC, Intel Xeon).", "r²SCAN relaxation, 128 runs (174 atoms): 508 to 2,954 s each on 16 vCPUs (AMD EPYC, Intel Xeon).", "HSE06 single point, 4 runs (174 atoms): 959 to 1,443 s each on 16 vCPUs (AMD EPYC)."]}